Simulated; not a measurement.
{"material": "amorphous Hf₅₅Sr₂₉Al₁₆ oxide", "family": "amorphous high-κ oxides", "design": {"base": "Hf", "second": "Sr", "second_percent": 29, "third": "Al", "third_percent": 16, "fourth": null, "fourth_percent": 0, "nitrogen": 0}, "nominal_atomic_percent": {"Al": 6.08, "Hf": 20.91, "O": 61.98, "Sr": 11.03}, "method": "One cell of this glass, which learned potentials quenched from the melt and DFT then relaxed. One cell's values scatter about the glass's. Springs kept the hot anions from pairing. So fast a quench leaves more disorder than a real glass has, and the composition may really crystallise or unmix. VASP then calculated the cells in r²SCAN+rVV10 at one k-point, without spin. A cell counts as relaxed if no force is over 0.15 eV/Å. A learned potential proposes how the ions follow a strain or a field, and directions in which it slides are pinned. That can leave one cell's modulus a fifth too high. The moduli are Voigt's averages, an upper bound. Neighbours are counted within 1.32 times the cation's usual distance to its three nearest anions, and their means are over the cations. The mean bond length averages each kind of bond's median. The formation energy is from the elements' crystals and molecules, whose runs had their own cutoff and k-meshes, with no correction. The electrons' responses are plain r²SCAN's. The spectrum is of independent electrons on a finer mesh, with the empty bands raised by HSE06's shift. Tauc's line is fitted where α is 30,000 to 200,000 per cm, and no gap is given where it ends well below the cells' lowest transitions. The index is at 633 nm, from ε∞ in a finite field, with that spectrum's dispersion.", "check_against_measurements": {"summary": "Against measurements on dense films and bulk glasses of oxides and oxynitrides, this method's mean error, and its root-mean-square error in a change, were: density 1% low and 5% (45 cases); Young's modulus 18% low and 21% (29 cases); index 1% high and 3% (34 cases); dielectric constant κ 3% low and 37% (76 cases); Tauc gap 13% low and 23% (31 cases, and 1 with no value). Over amorphous materials of all sorts, they were 1% high and 2% for 50 bond lengths, and 1% high and 13% for 53 coordination numbers. No formation energy or thermal conductivity was compared.", "properties": {"density": {"bar": "met", "least_change_taken_as_resolved": "12%"}, "Young's modulus": {"bar": "missed, with an error in a change of 21% (23% among films), against a bar of 11% and 64% for predicting no change", "least_change_taken_as_resolved": "26%"}, "refractive index": {"bar": "missed, with an error in a change of 4.1% among films, against a bar of 3.5% and 19% for predicting no change", "least_change_taken_as_resolved": "7%"}, "dielectric constant κ": {"bar": "missed, with an error in a change of 37% (45% among films), against a bar of 15% and 90% for predicting no change", "least_change_taken_as_resolved": "57%"}, "Tauc gap": {"bar": "missed, with an error in a change of 23%, against a bar of 9% and 39% for predicting no change", "least_change_taken_as_resolved": "26%"}, "mean bond length": {"bar": "missed, with an error in a change of 2.7% among films, against a bar of 2% and 22% for predicting no change", "least_change_taken_as_resolved": "4%"}, "mean coordination number": {"bar": "missed, with an error in a change of 13% (15% among films), against a bar of 10% and 69% for predicting no change", "least_change_taken_as_resolved": "17%"}}}, "atoms_in_the_cell": {"Al": 6, "Hf": 21, "O": 62, "Sr": 11}, "density_g_per_cm3": 7.035, "youngs_modulus_gpa": 101.302, "mean_coordination": 6.026, "mean_bond_length_angstrom": 2.224, "formation_energy_ev_per_atom": -3.57, "static_dielectric_constant": 14.41, "refractive_index": 1.918, "tauc_gap_ev": 5.668, "bulk_modulus_gpa": 90.746, "shear_modulus_gpa": 38.549, "electronic_dielectric_constant": 3.581, "hse06_gap_between_levels_at_gamma_ev": 4.925, "failures": [], "structure_from_the_learned_potential": {"cubic_cell_side_angstrom": 11.167, "positions_angstrom": {"Al": [[8.492, 0.954, 0.604], [9.787, 6.195, 1.717], [4.754, 5.637, 2.873], [5.755, 8.209, 4.366], [5.532, 2.21, 10.777], [9.504, 0.737, 3.261]], "Hf": [[6.809, 10.479, 2.809], [1.698, 7.132, 4.715], [3.521, 11.086, 8.955], [10.864, 4.009, 3.471], [5.658, 2.679, 7.429], [1.523, 1.511, 3.944], [2.938, 3.183, 1.393], [10.056, 7.575, 7.28], [1.872, 6.151, 1.119], [2.301, 2.419, 7.095], [6.347, 10.047, 10.496], [0.531, 9.236, 2.387], [1.54, 8.331, 9.866], [8.686, 1.527, 9.003], [5.458, 2.573, 3.647], [5.239, 7.545, 0.915], [4.934, 5.46, 6.028], [4.255, 8.188, 7.579], [7.99, 5.189, 4.813], [9.392, 8.596, 4.289], [0.206, 4.811, 6.493]], "O": [[1.785, 1.037, 8.555], [3.898, 3.891, 6.929], [7.22, 3.59, 3.767], [6.758, 4.313, 6.5], [5.494, 9.542, 1.201], [9.195, 6.847, 5.339], [0.483, 8.699, 4.565], [1.782, 7.601, 2.629], [7.074, 1.348, 7.696], [5.219, 6.359, 7.835], [0.784, 6.755, 6.511], [0.093, 5.214, 1.757], [3.422, 7.21, 0.19], [9.727, 4.123, 5.364], [4.121, 1.369, 7.585], [1.555, 10.974, 2.788], [6.573, 8.001, 10.649], [3.432, 1.974, 3.269], [0.017, 8.731, 8.62], [2.141, 4.416, 11.161], [2.986, 9.826, 7.425], [4.985, 3.1, 1.074], [10.045, 5.588, 7.831], [5.931, 1.039, 2.46], [7.935, 10.558, 9.486], [9.098, 5.144, 3.004], [5.39, 3.303, 9.364], [5.167, 9.879, 3.757], [5.005, 0.521, 10.395], [8.983, 5.952, 0.2], [6.377, 6.462, 4.898], [10.61, 1.765, 4.145], [8.051, 0.259, 4.149], [0.742, 5.421, 4.381], [5.511, 8.794, 6.078], [1.127, 2.947, 2.501], [2.751, 1.625, 0.29], [5.63, 1.862, 5.428], [7.256, 1.902, 10.965], [2.076, 0.815, 5.73], [4.729, 4.483, 4.193], [0.699, 6.757, 10.719], [10.061, 10.26, 3.054], [9.84, 1.041, 7.511], [1.231, 3.184, 5.482], [3.499, 6.953, 5.709], [7.856, 10.512, 0.983], [8.803, 3.463, 9.174], [1.275, 3.963, 8.018], [10.034, 7.785, 2.409], [2.772, 7.358, 8.672], [2.605, 10.004, 10.348], [5.19, 9.596, 8.794], [4.783, 7.405, 3.041], [8.457, 7.795, 8.344], [0.372, 9.335, 0.425], [3.18, 5.147, 2.28], [5.896, 5.734, 1.509], [9.085, 1.828, 1.975], [9.788, 1.033, 10.622], [7.452, 8.668, 3.776], [9.567, 9.308, 6.165]], "Sr": [[9.249, 8.508, 10.636], [7.461, 9.848, 7.258], [7.582, 5.594, 8.868], [0.825, 0.519, 10.862], [3.759, 11.07, 1.64], [3.442, 5.082, 9.216], [8.488, 2.022, 5.751], [10.824, 4.568, 10.027], [0.411, 10.626, 6.954], [7.583, 3.989, 1.27], [4.259, 10.981, 5.587]]}}, "structure_relaxed_by_dft": {"cubic_cell_side_angstrom": 11.146, "positions_angstrom": {"Al": [[8.468, 0.934, 0.604], [9.758, 6.189, 1.719], [4.751, 5.612, 2.856], [5.74, 8.182, 4.349], [5.504, 2.193, 10.776], [9.477, 0.727, 3.262]], "Hf": [[6.793, 10.432, 2.791], [1.695, 7.129, 4.704], [3.524, 11.067, 8.938], [10.841, 4.0, 3.467], [5.647, 2.684, 7.426], [1.518, 1.51, 3.942], [2.933, 3.17, 1.401], [10.039, 7.567, 7.265], [1.849, 6.125, 1.118], [2.295, 2.414, 7.083], [6.336, 10.009, 10.462], [0.538, 9.221, 2.388], [1.556, 8.313, 9.869], [8.662, 1.539, 8.997], [5.454, 2.563, 3.629], [5.214, 7.517, 0.899], [4.935, 5.446, 6.015], [4.241, 8.169, 7.553], [7.979, 5.181, 4.806], [9.374, 8.598, 4.282], [0.211, 4.813, 6.475]], "O": [[1.779, 1.037, 8.54], [3.892, 3.884, 6.909], [7.214, 3.572, 3.758], [6.749, 4.306, 6.487], [5.492, 9.506, 1.191], [9.186, 6.842, 5.325], [0.485, 8.704, 4.553], [1.776, 7.578, 2.626], [7.057, 1.342, 7.692], [5.215, 6.348, 7.822], [0.781, 6.767, 6.494], [0.075, 5.194, 1.757], [3.382, 7.204, 0.176], [9.713, 4.112, 5.349], [4.115, 1.367, 7.576], [1.551, 10.96, 2.783], [6.543, 7.954, 10.601], [3.424, 1.969, 3.262], [0.034, 8.712, 8.612], [2.115, 4.396, 11.143], [2.977, 9.81, 7.403], [4.995, 3.088, 1.115], [10.023, 5.579, 7.81], [5.919, 1.016, 2.453], [7.928, 10.546, 9.464], [9.066, 5.151, 3.002], [5.354, 3.29, 9.367], [5.139, 9.847, 3.737], [5.006, 0.504, 10.378], [8.956, 5.96, 0.195], [6.364, 6.446, 4.867], [10.59, 1.75, 4.139], [8.033, 0.229, 4.159], [0.75, 5.414, 4.378], [5.509, 8.773, 6.058], [1.127, 2.94, 2.489], [2.791, 1.628, 0.254], [5.627, 1.865, 5.425], [7.233, 1.878, 10.941], [2.086, 0.817, 5.722], [4.721, 4.466, 4.181], [0.672, 6.748, 10.71], [10.036, 10.238, 3.032], [9.839, 1.083, 7.502], [1.22, 3.179, 5.463], [3.502, 6.944, 5.695], [7.848, 10.464, 0.972], [8.742, 3.48, 9.201], [1.276, 3.963, 8.0], [10.029, 7.769, 2.414], [2.761, 7.335, 8.646], [2.618, 9.99, 10.344], [5.183, 9.579, 8.762], [4.772, 7.379, 3.021], [8.441, 7.808, 8.333], [0.39, 9.323, 0.422], [3.178, 5.122, 2.264], [5.889, 5.712, 1.487], [9.041, 1.815, 1.981], [9.772, 1.036, 10.61], [7.433, 8.635, 3.755], [9.563, 9.301, 6.159]], "Sr": [[9.264, 8.516, 10.615], [7.448, 9.853, 7.226], [7.545, 5.644, 8.914], [0.832, 0.535, 10.844], [3.749, 11.028, 1.636], [3.42, 5.071, 9.2], [8.456, 2.024, 5.741], [10.8, 4.556, 10.002], [0.418, 10.611, 6.944], [7.584, 3.972, 1.243], [4.265, 10.965, 5.572]]}}, "run_times": ["melt and quench on the learned potential PET-MAD-S 1.6 (with VASP's single points, to correct its pressure), 6 runs (100 atoms): 5,682 to 8,890 s each on 4 vCPUs (AMD EPYC).", "r²SCAN+rVV10 relaxation in VASP, 6 runs (100 atoms): 364 to 1,591 s each on 16 vCPUs (AMD EPYC, Intel Xeon).", "r²SCAN response to a field in VASP, 4 runs (100 atoms): 1,403 to 2,092 s each on 16 vCPUs (AMD EPYC, Intel Xeon).", "r²SCAN+rVV10 force constants in VASP, 4 runs (100 atoms): 575 to 1,259 s each on 16 vCPUs (AMD EPYC, Intel Xeon).", "r²SCAN+rVV10 elastic constants in VASP, 6 runs (100 atoms): 722 to 2,232 s each on 16 vCPUs (AMD EPYC, Intel Xeon).", "HSE06 levels in VASP, 4 runs (100 atoms): 196 to 372 s each on 16 vCPUs (AMD EPYC, Intel Xeon).", "r²SCAN optical spectrum in VASP, 4 runs (100 atoms): 417 to 722 s each on 16 vCPUs (AMD EPYC, Intel Xeon)."]}